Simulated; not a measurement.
{"formula": "MgBe2N2", "space_group": "P-3m1", "property": "spin–orbit splittings at the band edges", "method": {"name": "r²SCAN with spin–orbit coupling", "program": "dft", "known_error": "In our tests on 11 semiconductors with no atom heavier than tellurium, r²SCAN's split-off energies were typically 5% under the measured ones (in Carrier and Wei, arXiv:cond-mat/0403409), while its gaps are usually too narrow, and its spin splittings have had only one test against measurement (Sakano et al., arXiv:1205.3005)."}, "notes": ["The bands, and so the gap, were made self-consistent with spin–orbit coupling, with no atom moved.", "The crystal has an inversion, which with time reversal keeps every level twofold, so no band's spins are split.", "Coordinates of k are in the reciprocal axes of the conventional cell.", "The remaining notes are on the crystal's structure and ground state.", "The gap in r²SCAN is typically 20 to 30% too narrow, by our tests."], "values": {"r²SCAN_gap_without_the_coupling_eV": 4.78, "r²SCAN_gap_with_the_coupling_eV": 4.77, "valence_top_at": "Γ", "conduction_bottom_at": "near k = (0, 0.49, 0.42)", "valence_spin_splitting_meV": 0, "valence_spin_splitting_coefficient_α_eV_Å": 0, "conduction_spin_splitting_meV": 0, "conduction_spin_splitting_coefficient_α_eV_Å": 0}, "structure": {"cell": {"a": 2.939, "c": 5.06}, "sites": [["Mg", "1a", 0, 0, 0], ["Be", "2d", "1/3", "2/3", 0.3721], ["N", "2d", "1/3", "2/3", 0.7226]], "relaxed_in": "r²SCAN", "starting_structure": "a measured one from the Crystallography Open Database"}, "ground_state": {"method": "r²SCAN", "program": "dft", "energy_above_hull_meV_per_atom": 0, "magnetic_order": "none"}, "notes_on_the_results": {"notes": ["Without the coupling, neither edge is a threefold level that lies clear of the other bands, so no split-off energy is given."]}, "run_times": {"this_property": ["r²SCAN+SOC single point with band energies (5 atoms, 320 k-points, with a search for the band edges over many further k-points): 6 s on 4 vCPUs (AMD EPYC)."]}}